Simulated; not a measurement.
{"formula": "Sc6Ru5Ga", "space_group": "Immm", "property": "electric field gradients and quadrupole couplings", "method": {"name": "r²SCAN", "program": "dft", "known_error": "In our tests on 74 crystals, 83 quadrupole couplings of various elements lay typically 10% from the measured ones, and within 25% four times in five, though small ones can be far off."}, "notes": ["The gradients are for atoms at rest. Vzz is the tensor's principal value of largest size. A coupling is the size of eQVzz/h, for the isotope's tabulated quadrupole moment Q (Stone, IAEA, INDC(NDS)-0833, 2021). A site's number counts its element's sites in the structure's order."], "structure": {"cell": {"a": 4.54, "b": 6.467, "c": 13.579}, "sites": [["Sc", "4g", 0, 0.236, 0], ["Sc", "8l", 0, 0.257, 0.3286], ["Ru", "2b", 0, 0.5, 0.5], ["Ru", "4i", 0, 0, 0.1674], ["Ru", "4j", 0.5, 0, 0.338], ["Ga", "2c", 0.5, 0.5, 0]], "relaxed_in": "r²SCAN", "starting_structure": "a calculated one from the Alexandria database"}, "values": {"sites": {"Sc1": {"Vzz_1e21_V_per_m2": 1.2, "asymmetry": 0.47, "isotope": "45Sc", "quadrupole_coupling_size_MHz": 6.39, "highest_NQR_line_MHz": 1.34}, "Sc2": {"Vzz_1e21_V_per_m2": 0.85, "asymmetry": 0.12, "isotope": "45Sc", "quadrupole_coupling_size_MHz": 4.53, "highest_NQR_line_MHz": 0.97}, "Ru1": {"Vzz_1e21_V_per_m2": 8.47, "asymmetry": 0.38, "isotope": "101Ru", "quadrupole_coupling_size_MHz": 94.2, "highest_NQR_line_MHz": 27.5}, "Ru2": {"Vzz_1e21_V_per_m2": -0.51, "asymmetry": 0.73, "isotope": "101Ru", "quadrupole_coupling_size_MHz": 5.71, "highest_NQR_line_MHz": 1.58}, "Ru3": {"Vzz_1e21_V_per_m2": -3.31, "asymmetry": 0.27, "isotope": "101Ru", "quadrupole_coupling_size_MHz": 36.8, "highest_NQR_line_MHz": 10.9}, "Ga": {"Vzz_1e21_V_per_m2": 2.06, "asymmetry": 0.03, "Vzz_axis": "along b", "isotope": "69Ga", "quadrupole_coupling_size_MHz": 8.52, "highest_NQR_line_MHz": 4.26}}}, "ground_state": {"method": "r²SCAN", "program": "dft", "energy_above_hull_meV_per_atom": 0, "magnetic_order": "none"}, "notes_on_the_results": {"notes": ["By Löwdin's projections, Ga's p orbital along the axis of Vzz holds 0.88 electrons, and the two across it 0.93 each on average. These counts move charge from anions to cations, so they compare only between sites with like neighbours, and to about 0.03 electron. In our tests an imbalance of under 0.2 electron followed the gradient poorly.", "At Sc1, Sc2, Ru1, Ru2 and Ru3, a coarser mesh of k-points may change the gradient by up to a quarter, or by 0.04 × 10²¹ V/m² where it is small."]}, "run_times": {"this_property": ["r²SCAN single point with electric field gradients, 2 runs (12 atoms): 12 s (480 k-points) and 18 s (960 k-points) on 16 vCPUs (AMD EPYC).", "r²SCAN single point (12 atoms, 480 k-points): 16 s on 16 vCPUs (AMD EPYC).", "Together these used 12 vCPU-minutes."]}}